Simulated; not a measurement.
{"formula": "Mn2Co5SiB2", "space_group": "P4/mbm", "property": "magnetic ground state among collinear orders", "method": {"name": "r²SCAN", "program": "dft", "known_error": "On metals of V to Ni other than oxides and halides in our tests, it told rightly whether a magnet has a net moment or is an antiferromagnet in 82 of 96, made strong magnets' net moments 14% too large on average, and gave moments to 13 of 22 that have no magnetic order. Its competing phases and elements may have used any of our builds. Put on one zero, their energies agreed within 0.13 meV per atom in nine of ten, but about one magnetic run in fifty ended in another state."}, "notes": ["The moments are spins alone, and a site's is that within a sphere whose radius is about 0.4 of its atom's shortest bond.", "A label such as Co1 counts that element's sites, in the structure's order.", "The polarisation is averaged over about 0.1 eV.", "Moments that are too large can reverse the polarisation's sign, as they do in iron.", "r²SCAN puts the magnetic metals Cr, Fe and Co too low in energy beside many of their compounds, so one that has been made can seem unstable, most of all where that element is among its competing phases.", "In our tests r²SCAN made most magnetic metals' net moments too large, a few by over half. A weak moment can be several times too large, and even a large one may not be real."], "caution": "Some of these results are doubtful; see the notes after them.", "values": {"magnetic_order": "ferromagnetic", "kind_of_order_is_decided_in_this_method": true, "net_moment_μB_per_formula_unit": 9.66, "magnetisation_T": 1.14, "site_moments_μB": {"Mn": 3.39, "Co1": 0.8, "Co2": 0.69, "Si": -0.07, "B": -0.12}, "spin_polarisation_at_fermi_level_percent": 26, "list_of_orders": [{"order": "parallel spins", "energy_meV_per_magnetic_atom": 0}, {"order": "spins opposed in none of the Mn–Mn pairs at 2.78 Å and all at 4.39 Å", "energy_meV_per_magnetic_atom": 54}, {"order": "spins opposed in all of the Mn–Mn pairs at 2.78 Å and none at 4.39 Å", "energy_meV_per_magnetic_atom": 80}, {"order": "spins opposed in all of the Mn–Mn pairs at 2.78 Å and half at 4.39 Å", "energy_meV_per_magnetic_atom": 86}]}, "structure": {"cell": {"a": 8.423, "c": 2.777}, "sites": [["Mn", "4g", 0.176, 0.676, 0], ["Co", "2c", 0, 0.5, 0.5], ["Co", "8j", 0.0681, 0.2127, 0.5], ["Si", "2a", 0, 0, 0], ["B", "4g", 0.3758, 0.8758, 0]], "relaxed_in": "r²SCAN", "starting_structure": "a calculated one from the Alexandria database"}, "ground_state": {"method": "r²SCAN", "program": "dft", "energy_above_hull_meV_per_atom": 14}, "notes_on_the_results": {"notes": ["By their coarse meshes of k-points, the list's energies can be several meV off.", "This is the lowest state found from 20 collinear starts. The list's distances and energies, per Mn or Co atom, are from rougher runs with fewer k-points, on the structure relaxed from parallel spins. With the two compared states relaxed and with the full k-points, the best other state lies 50 meV per Mn or Co atom higher. The list leaves out further states, from +65 up."]}}